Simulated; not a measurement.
{"formula": "Bi2(SeO3)2(SeO4)", "space_group": "C2/c", "property": "shifts of the vibrations at Γ with pressure", "method": {"name": "harmonic modes at Γ, from force constants by perturbation theory in r²SCAN, in cells with 2% less and more volume, with the shape and atoms relaxed", "program": "The DFT code, with our own scripts for the modes and their slopes", "known_error": "In our tests on 14 insulators without moments, half of 62 measured slopes, all under 10 cm⁻¹ per GPa, were met within 0.4, and nine in ten within 1.1."}, "notes": ["A Grüneisen parameter is −d ln ν/d ln V, and a slope is that times the frequency over the bulk modulus, both at zero pressure and 0 K.", "Under 50 cm⁻¹ neither a Grüneisen parameter nor a slope counts as a value, since a small error in the forces can change them much.", "In our tests, two codes' Grüneisen parameters differed by up to 0.15 for lines above 170 cm⁻¹, and mostly by up to 0.4 for those from 90 to 150, and none under 90 was compared. For a line near 90 cm⁻¹ that pressure softens fast, they were −5.9 and −4.4.", "Polar modes are taken at their transverse frequencies.", "The cell's angles change too, so the axes' changes needn't add up to the volume's.", "The vibrations are calculated without spin–orbit coupling, which can shift them with such heavy atoms.", "The remaining notes are on the crystal's structure and ground state.", "With spin–orbit coupling a gap in r²SCAN is usually too narrow, so it needn't be nearer the real one than the gap without."], "caution": "The crystal's structure or ground state is in some doubt; see the notes after the results.", "structure": {"cell": {"a": 15.994, "b": 7.568, "c": 8.089, "beta": 112.99}, "sites": [["Bi", "8f", 0.18, 0.1536, 0.1505], ["Se", "4e", 0, 0.8911, 0.25], ["Se", "8f", 0.1261, 0.4271, 0.4675], ["O", "8f", 0.0196, 0.2282, 0.9318], ["O", "8f", 0.0927, 0.0121, 0.305], ["O", "8f", 0.1294, 0.3747, 0.2654], ["O", "8f", 0.1914, 0.2711, 0.6112], ["O", "8f", 0.2053, 0.3995, 0.0185]], "relaxed_in": "r²SCAN", "starting_structure": "a measured one from the Crystallography Open Database"}, "values": {"highest_mode_slope_cm-1_per_GPa": 7.0, "highest_mode_gruneisen_parameter": 0.27, "least_gruneisen_parameter_of_modes_from_50_cm-1": -2.7, "modes": [{"frequency_cm-1": 44, "symmetry": "Au", "allowed_in": "infrared", "gruneisen_parameter": null, "slope_cm-1_per_GPa": null, "kinetic_energy_and_motion": "Bi 67%, O 17%, Se 16%"}, {"frequency_cm-1": 47, "symmetry": "Bg", "allowed_in": "Raman", "gruneisen_parameter": null, "slope_cm-1_per_GPa": null, "kinetic_energy_and_motion": "Bi 64%, O 27%"}, {"frequency_cm-1": 48, "symmetry": "Bu", "allowed_in": "infrared", "gruneisen_parameter": null, "slope_cm-1_per_GPa": null, "kinetic_energy_and_motion": "O 40%, Se 35%, Bi 25%"}, {"frequency_cm-1": 52, "symmetry": "Ag", "allowed_in": "Raman", "gruneisen_parameter": 2.3, "slope_cm-1_per_GPa": 3.5, "kinetic_energy_and_motion": "Bi 62%, Se 22%, O 16%"}, {"frequency_cm-1": 55, "symmetry": "Bg", "allowed_in": "Raman", "gruneisen_parameter": -2.7, "slope_cm-1_per_GPa": -4.4, "kinetic_energy_and_motion": "O 63%, Bi 24%"}, {"frequency_cm-1": 61, "symmetry": "Bg", "allowed_in": "Raman", "gruneisen_parameter": 1.1, "slope_cm-1_per_GPa": 1.9, "kinetic_energy_and_motion": "Bi 52%, O 35%"}, {"frequency_cm-1": 69, "symmetry": "Bu", "allowed_in": "infrared", "gruneisen_parameter": 1.1, "slope_cm-1_per_GPa": 2.2, "kinetic_energy_and_motion": "O 77%; turns SeO₄ groups"}, {"frequency_cm-1": 70, "symmetry": "Au", "allowed_in": "infrared", "gruneisen_parameter": 1.5, "slope_cm-1_per_GPa": 3.1, "kinetic_energy_and_motion": "Bi 77%, O 15%"}, {"frequency_cm-1": 71, "symmetry": "Ag", "allowed_in": "Raman", "gruneisen_parameter": 1.3, "slope_cm-1_per_GPa": 2.7, "kinetic_energy_and_motion": "Bi 69%, Se 17%"}, {"frequency_cm-1": 84, "symmetry": "Bg", "allowed_in": "Raman", "gruneisen_parameter": 1.0, "slope_cm-1_per_GPa": 2.5, "kinetic_energy_and_motion": "Bi 71%"}, {"frequency_cm-1": 86, "symmetry": "Ag", "allowed_in": "Raman", "gruneisen_parameter": 1.0, "slope_cm-1_per_GPa": 2.7, "kinetic_energy_and_motion": "Bi 58%, O 31%"}, {"frequency_cm-1": 88, "symmetry": "Bg", "allowed_in": "Raman", "gruneisen_parameter": 1.4, "slope_cm-1_per_GPa": 3.6, "kinetic_energy_and_motion": "O 56%, Se 34%"}, {"frequency_cm-1": 91, "symmetry": "Ag", "allowed_in": "Raman", "gruneisen_parameter": 1.0, "slope_cm-1_per_GPa": 2.7, "kinetic_energy_and_motion": "Bi 50%, Se 28%, O 22%"}, {"frequency_cm-1": 99, "symmetry": "Au", "allowed_in": "infrared", "gruneisen_parameter": 1.3, "slope_cm-1_per_GPa": 3.8, "kinetic_energy_and_motion": "O 38%, Se 36%, Bi 25%"}, {"frequency_cm-1": 103, "symmetry": "Bu", "allowed_in": "infrared", "gruneisen_parameter": 1.6, "slope_cm-1_per_GPa": 4.9, "kinetic_energy_and_motion": "Bi 43%, Se 30%, O 28%"}, {"frequency_cm-1": 108, "symmetry": "Au", "allowed_in": "infrared", "gruneisen_parameter": 0.7, "slope_cm-1_per_GPa": 2.4, "kinetic_energy_and_motion": "O 39%, Se 33%, Bi 28%"}, {"frequency_cm-1": 111, "symmetry": "Ag", "allowed_in": "Raman", "gruneisen_parameter": 1.0, "slope_cm-1_per_GPa": 3.2, "kinetic_energy_and_motion": "Se 44%, O 38%, Bi 18%"}, {"frequency_cm-1": 112, "symmetry": "Bu", "allowed_in": "infrared", "gruneisen_parameter": 0.6, "slope_cm-1_per_GPa": 2.0, "kinetic_energy_and_motion": "O 44%, Bi 32%, Se 24%"}, {"frequency_cm-1": 118, "symmetry": "Bg", "allowed_in": "Raman", "gruneisen_parameter": 1.6, "slope_cm-1_per_GPa": 5.5, "kinetic_energy_and_motion": "O 52%, Se 42%; shifts SeO₄ groups"}, {"frequency_cm-1": 123, "symmetry": "Bu", "allowed_in": "infrared", "gruneisen_parameter": 0.8, "slope_cm-1_per_GPa": 2.8, "kinetic_energy_and_motion": "Se 35%, O 34%, Bi 31%"}, {"frequency_cm-1": 126, "symmetry": "Bg", "allowed_in": "Raman", "gruneisen_parameter": 0.7, "slope_cm-1_per_GPa": 2.5, "kinetic_energy_and_motion": "O 45%, Se 40%; shifts SeO₃ groups"}, {"frequency_cm-1": 136, "symmetry": "Ag", "allowed_in": "Raman", "gruneisen_parameter": 0.6, "slope_cm-1_per_GPa": 2.4, "kinetic_energy_and_motion": "Se 55%, O 43%; shifts SeO₃ groups"}, {"frequency_cm-1": 137, "symmetry": "Bu", "allowed_in": "infrared", "gruneisen_parameter": 0.8, "slope_cm-1_per_GPa": 3.1, "kinetic_energy_and_motion": "O 54%, Se 27%, Bi 18%"}, {"frequency_cm-1": 140, "symmetry": "Au", "allowed_in": "infrared", "gruneisen_parameter": 0.9, "slope_cm-1_per_GPa": 3.8, "kinetic_energy_and_motion": "Se 50%, O 35%, Bi 15%; shifts SeO₃ groups"}, {"frequency_cm-1": 149, "symmetry": "Ag", "allowed_in": "Raman", "gruneisen_parameter": 0.5, "slope_cm-1_per_GPa": 2.0, "kinetic_energy_and_motion": "Se 45%, O 42%; shifts SeO₃ groups"}, {"frequency_cm-1": 150, "symmetry": "Bg", "allowed_in": "Raman", "gruneisen_parameter": 0.2, "slope_cm-1_per_GPa": 0.8, "kinetic_energy_and_motion": "O 64%, Bi 18%, Se 18%"}, {"frequency_cm-1": 153, "symmetry": "Bu", "allowed_in": "infrared", "gruneisen_parameter": -0.3, "slope_cm-1_per_GPa": -1.4, "kinetic_energy_and_motion": "O 76%; turns SeO₄ groups"}, {"frequency_cm-1": 158, "symmetry": "Bg", "allowed_in": "Raman", "gruneisen_parameter": 0.8, "slope_cm-1_per_GPa": 3.9, "kinetic_energy_and_motion": "O 61%, Se 27%"}, {"frequency_cm-1": 162, "symmetry": "Au", "allowed_in": "infrared", "gruneisen_parameter": 0.6, "slope_cm-1_per_GPa": 2.9, "kinetic_energy_and_motion": "O 57%, Se 32%"}, {"frequency_cm-1": 164, "symmetry": "Bg", "allowed_in": "Raman", "gruneisen_parameter": 0.9, "slope_cm-1_per_GPa": 4.2, "kinetic_energy_and_motion": "O 51%, Se 47%"}, {"frequency_cm-1": 168, "symmetry": "Bu", "allowed_in": "infrared", "gruneisen_parameter": 0.8, "slope_cm-1_per_GPa": 3.9, "kinetic_energy_and_motion": "Se 50%, O 45%"}, {"frequency_cm-1": 176, "symmetry": "Bg", "allowed_in": "Raman", "gruneisen_parameter": 0.67, "slope_cm-1_per_GPa": 3.5, "kinetic_energy_and_motion": "O 49%, Se 42%"}, {"frequency_cm-1": 182, "symmetry": "Au", "allowed_in": "infrared", "gruneisen_parameter": 0.68, "slope_cm-1_per_GPa": 3.6, "kinetic_energy_and_motion": "O 74%, Se 24%; turns SeO₃ groups"}, {"frequency_cm-1": 190, "symmetry": "Ag", "allowed_in": "Raman", "gruneisen_parameter": 0.96, "slope_cm-1_per_GPa": 5.4, "kinetic_energy_and_motion": "O 78%; turns SeO₄ groups"}, {"frequency_cm-1": 191, "symmetry": "Au", "allowed_in": "infrared", "gruneisen_parameter": 0.93, "slope_cm-1_per_GPa": 5.3, "kinetic_energy_and_motion": "O 86%; turns SeO₄ groups"}, {"frequency_cm-1": 203, "symmetry": "Ag", "allowed_in": "Raman", "gruneisen_parameter": 0.36, "slope_cm-1_per_GPa": 2.2, "kinetic_energy_and_motion": "O 72%, Se 25%; turns SeO₃ groups"}, {"frequency_cm-1": 205, "symmetry": "Bu", "allowed_in": "infrared", "gruneisen_parameter": 0.35, "slope_cm-1_per_GPa": 2.1, "kinetic_energy_and_motion": "O 66%, Se 30%; turns SeO₃ groups"}, {"frequency_cm-1": 230, "symmetry": "Bu", "allowed_in": "infrared", "gruneisen_parameter": 1.04, "slope_cm-1_per_GPa": 7.1, "kinetic_energy_and_motion": "O 90%; turns SeO₃ groups"}, {"frequency_cm-1": 242, "symmetry": "Au", "allowed_in": "infrared", "gruneisen_parameter": 0.34, "slope_cm-1_per_GPa": 2.5, "kinetic_energy_and_motion": "O 86%; turns SeO₃ groups"}, {"frequency_cm-1": 244, "symmetry": "Ag", "allowed_in": "Raman", "gruneisen_parameter": 0.4, "slope_cm-1_per_GPa": 2.9, "kinetic_energy_and_motion": "O 80%, Se 18%"}, {"frequency_cm-1": 253, "symmetry": "Bg", "allowed_in": "Raman", "gruneisen_parameter": 0.77, "slope_cm-1_per_GPa": 5.8, "kinetic_energy_and_motion": "O 80%, Se 17%; turns SeO₃ groups"}, {"frequency_cm-1": 254, "symmetry": "Bu", "allowed_in": "infrared", "gruneisen_parameter": 0.38, "slope_cm-1_per_GPa": 2.9, "kinetic_energy_and_motion": "O 77%, Se 18%; turns SeO₃ groups"}, {"frequency_cm-1": 264, "symmetry": "Bg", "allowed_in": "Raman", "gruneisen_parameter": 0.04, "slope_cm-1_per_GPa": 0.3, "kinetic_energy_and_motion": "O 69%, Se 24%; turns SeO₃ groups"}, {"frequency_cm-1": 268, "symmetry": "Au", "allowed_in": "infrared", "gruneisen_parameter": 0.02, "slope_cm-1_per_GPa": 0.1, "kinetic_energy_and_motion": "O 56%, Se 38%"}, {"frequency_cm-1": 272, "symmetry": "Ag", "allowed_in": "Raman", "gruneisen_parameter": 0.12, "slope_cm-1_per_GPa": 0.9, "kinetic_energy_and_motion": "O 85%"}, {"frequency_cm-1": 280, "symmetry": "Ag", "allowed_in": "Raman", "gruneisen_parameter": 0.31, "slope_cm-1_per_GPa": 2.6, "kinetic_energy_and_motion": "O 93%"}, {"frequency_cm-1": 283, "symmetry": "Au", "allowed_in": "infrared", "gruneisen_parameter": 0.19, "slope_cm-1_per_GPa": 1.6, "kinetic_energy_and_motion": "O 98%; bends SeO₄ groups"}, {"frequency_cm-1": 353, "symmetry": "Au", "allowed_in": "infrared", "gruneisen_parameter": 0.29, "slope_cm-1_per_GPa": 3.1, "kinetic_energy_and_motion": "O 86%; bends SeO₄ groups"}, {"frequency_cm-1": 360, "symmetry": "Ag", "allowed_in": "Raman", "gruneisen_parameter": 0.36, "slope_cm-1_per_GPa": 3.8, "kinetic_energy_and_motion": "O 93%; bends SeO₄ groups"}, {"frequency_cm-1": 367, "symmetry": "Bu", "allowed_in": "infrared", "gruneisen_parameter": 0.33, "slope_cm-1_per_GPa": 3.6, "kinetic_energy_and_motion": "O 84%, Se 15%; bends SeO₃ groups"}, {"frequency_cm-1": 372, "symmetry": "Ag", "allowed_in": "Raman", "gruneisen_parameter": 0.21, "slope_cm-1_per_GPa": 2.3, "kinetic_energy_and_motion": "O 84%, Se 16%"}, {"frequency_cm-1": 378, "symmetry": "Au", "allowed_in": "infrared", "gruneisen_parameter": 0.18, "slope_cm-1_per_GPa": 2.0, "kinetic_energy_and_motion": "O 89%; bends SeO₃ groups"}, {"frequency_cm-1": 384, "symmetry": "Bu", "allowed_in": "infrared", "gruneisen_parameter": 0.32, "slope_cm-1_per_GPa": 3.6, "kinetic_energy_and_motion": "O 79%, Se 21%; bends SeO₄ groups"}, {"frequency_cm-1": 392, "symmetry": "Bg", "allowed_in": "Raman", "gruneisen_parameter": 0.37, "slope_cm-1_per_GPa": 4.3, "kinetic_energy_and_motion": "O 83%, Se 15%; bends SeO₃ groups"}, {"frequency_cm-1": 394, "symmetry": "Au", "allowed_in": "infrared", "gruneisen_parameter": 0.05, "slope_cm-1_per_GPa": 0.6, "kinetic_energy_and_motion": "O 87%"}, {"frequency_cm-1": 398, "symmetry": "Bg", "allowed_in": "Raman", "gruneisen_parameter": 0.19, "slope_cm-1_per_GPa": 2.2, "kinetic_energy_and_motion": "O 89%; bends SeO₃ groups"}, {"frequency_cm-1": 401, "symmetry": "Bg", "allowed_in": "Raman", "gruneisen_parameter": 0.07, "slope_cm-1_per_GPa": 0.8, "kinetic_energy_and_motion": "O 82%, Se 18%; bends SeO₄ groups"}, {"frequency_cm-1": 404, "symmetry": "Bu", "allowed_in": "infrared", "gruneisen_parameter": 0.21, "slope_cm-1_per_GPa": 2.5, "kinetic_energy_and_motion": "O 88%; bends SeO₃ groups"}, {"frequency_cm-1": 406, "symmetry": "Ag", "allowed_in": "Raman", "gruneisen_parameter": 0.06, "slope_cm-1_per_GPa": 0.7, "kinetic_energy_and_motion": "O 93%"}, {"frequency_cm-1": 414, "symmetry": "Ag", "allowed_in": "Raman", "gruneisen_parameter": 0.25, "slope_cm-1_per_GPa": 3.1, "kinetic_energy_and_motion": "O 93%; bends SeO₃ groups"}, {"frequency_cm-1": 423, "symmetry": "Au", "allowed_in": "infrared", "gruneisen_parameter": 0.37, "slope_cm-1_per_GPa": 4.7, "kinetic_energy_and_motion": "O 96%; stretches Bi–O"}, {"frequency_cm-1": 440, "symmetry": "Bu", "allowed_in": "infrared", "gruneisen_parameter": 0.28, "slope_cm-1_per_GPa": 3.7, "kinetic_energy_and_motion": "O 73%, Se 26%; bends SeO₄ groups"}, {"frequency_cm-1": 456, "symmetry": "Bg", "allowed_in": "Raman", "gruneisen_parameter": 0.42, "slope_cm-1_per_GPa": 5.7, "kinetic_energy_and_motion": "O 78%, Se 20%; bends SeO₄ groups"}, {"frequency_cm-1": 462, "symmetry": "Au", "allowed_in": "infrared", "gruneisen_parameter": 0.35, "slope_cm-1_per_GPa": 4.8, "kinetic_energy_and_motion": "O 88%; bends SeO₃ groups"}, {"frequency_cm-1": 465, "symmetry": "Ag", "allowed_in": "Raman", "gruneisen_parameter": 0.37, "slope_cm-1_per_GPa": 5.1, "kinetic_energy_and_motion": "O 86%; bends SeO₃ groups"}, {"frequency_cm-1": 475, "symmetry": "Bg", "allowed_in": "Raman", "gruneisen_parameter": 0.38, "slope_cm-1_per_GPa": 5.4, "kinetic_energy_and_motion": "O 87%; bends SeO₃ groups"}, {"frequency_cm-1": 488, "symmetry": "Bu", "allowed_in": "infrared", "gruneisen_parameter": 0.38, "slope_cm-1_per_GPa": 5.5, "kinetic_energy_and_motion": "O 89%; bends SeO₃ groups"}, {"frequency_cm-1": 590, "symmetry": "Au", "allowed_in": "infrared", "gruneisen_parameter": -0.01, "slope_cm-1_per_GPa": -0.2, "kinetic_energy_and_motion": "O 81%, Se 19%; stretches Se–O antisymmetrically"}, {"frequency_cm-1": 599, "symmetry": "Bu", "allowed_in": "infrared", "gruneisen_parameter": 0.06, "slope_cm-1_per_GPa": 1.0, "kinetic_energy_and_motion": "O 84%, Se 16%; stretches Se–O antisymmetrically"}, {"frequency_cm-1": 620, "symmetry": "Ag", "allowed_in": "Raman", "gruneisen_parameter": 0.16, "slope_cm-1_per_GPa": 3.0, "kinetic_energy_and_motion": "O 84%, Se 16%; stretches Se–O antisymmetrically"}, {"frequency_cm-1": 660, "symmetry": "Bg", "allowed_in": "Raman", "gruneisen_parameter": 0.07, "slope_cm-1_per_GPa": 1.5, "kinetic_energy_and_motion": "O 85%; stretches Se–O antisymmetrically"}, {"frequency_cm-1": 682, "symmetry": "Ag", "allowed_in": "Raman", "gruneisen_parameter": 0.09, "slope_cm-1_per_GPa": 1.9, "kinetic_energy_and_motion": "O 82%, Se 18%; stretches Se–O antisymmetrically"}, {"frequency_cm-1": 697, "symmetry": "Bg", "allowed_in": "Raman", "gruneisen_parameter": -0.06, "slope_cm-1_per_GPa": -1.3, "kinetic_energy_and_motion": "O 80%, Se 19%; stretches Se–O antisymmetrically"}, {"frequency_cm-1": 710, "symmetry": "Bu", "allowed_in": "infrared", "gruneisen_parameter": -0.06, "slope_cm-1_per_GPa": -1.2, "kinetic_energy_and_motion": "O 84%, Se 16%; stretches Se–O antisymmetrically"}, {"frequency_cm-1": 743, "symmetry": "Au", "allowed_in": "infrared", "gruneisen_parameter": 0.03, "slope_cm-1_per_GPa": 0.6, "kinetic_energy_and_motion": "O 82%, Se 18%; stretches Se–O antisymmetrically"}, {"frequency_cm-1": 799, "symmetry": "Bu", "allowed_in": "infrared", "gruneisen_parameter": -0.02, "slope_cm-1_per_GPa": -0.5, "kinetic_energy_and_motion": "O 91%; stretches Se–O symmetrically"}, {"frequency_cm-1": 805, "symmetry": "Ag", "allowed_in": "Raman", "gruneisen_parameter": 0.01, "slope_cm-1_per_GPa": 0.1, "kinetic_energy_and_motion": "O 89%; stretches Se–O"}, {"frequency_cm-1": 811, "symmetry": "Bg", "allowed_in": "Raman", "gruneisen_parameter": 0.13, "slope_cm-1_per_GPa": 3.1, "kinetic_energy_and_motion": "O 88%; stretches Se–O"}, {"frequency_cm-1": 812, "symmetry": "Au", "allowed_in": "infrared", "gruneisen_parameter": 0.1, "slope_cm-1_per_GPa": 2.4, "kinetic_energy_and_motion": "O 90%; stretches Se–O symmetrically"}, {"frequency_cm-1": 834, "symmetry": "Ag", "allowed_in": "Raman", "gruneisen_parameter": 0.29, "slope_cm-1_per_GPa": 7.2, "kinetic_energy_and_motion": "O 90%; stretches Se–O"}, {"frequency_cm-1": 838, "symmetry": "Bu", "allowed_in": "infrared", "gruneisen_parameter": 0.32, "slope_cm-1_per_GPa": 8.0, "kinetic_energy_and_motion": "O 79%, Se 21%; stretches Se–O antisymmetrically"}, {"frequency_cm-1": 840, "symmetry": "Au", "allowed_in": "infrared", "gruneisen_parameter": 0.27, "slope_cm-1_per_GPa": 6.6, "kinetic_energy_and_motion": "O 96%; stretches Se–O"}, {"frequency_cm-1": 850, "symmetry": "Bg", "allowed_in": "Raman", "gruneisen_parameter": 0.17, "slope_cm-1_per_GPa": 4.4, "kinetic_energy_and_motion": "O 81%, Se 19%; stretches Se–O antisymmetrically"}, {"frequency_cm-1": 851, "symmetry": "Ag", "allowed_in": "Raman", "gruneisen_parameter": 0.25, "slope_cm-1_per_GPa": 6.3, "kinetic_energy_and_motion": "O 92%; stretches Se–O"}, {"frequency_cm-1": 853, "symmetry": "Au", "allowed_in": "infrared", "gruneisen_parameter": 0.2, "slope_cm-1_per_GPa": 5.0, "kinetic_energy_and_motion": "O 84%, Se 16%; stretches Se–O antisymmetrically"}, {"frequency_cm-1": 878, "symmetry": "Bg", "allowed_in": "Raman", "gruneisen_parameter": 0.36, "slope_cm-1_per_GPa": 9.3, "kinetic_energy_and_motion": "O 79%, Se 20%; stretches Se–O antisymmetrically"}, {"frequency_cm-1": 879, "symmetry": "Bu", "allowed_in": "infrared", "gruneisen_parameter": 0.27, "slope_cm-1_per_GPa": 7.0, "kinetic_energy_and_motion": "O 79%, Se 21%; stretches Se–O antisymmetrically"}], "bulk_modulus_GPa": 34, "percent_change_of_axes_for_1_percent_of_volume": {"a": 0.38, "b": 0.46, "c": 0.18}}, "ground_state": {"method": "r²SCAN", "program": "dft", "energy_above_hull_meV_per_atom": 0, "magnetic_order": "none"}, "notes_on_the_results": {"notes": ["A separate calculation of its harmonic spectrum, by frozen waves, found no imaginary mode at its own wavevectors.", "The remaining notes are on the crystal's structure and ground state.", "The ground state's band edges weren't searched for again with spin–orbit coupling, so its gap with that may be too wide.", "Without spin–orbit coupling, a wide gap in r²SCAN of an oxide of Bi is typically within about 10% of the measured edge of absorption."]}, "run_times": {"this_property": ["r²SCAN relaxation in a fixed cell, 7 runs (30 atoms, 96 k-points): from 23 s (2 steps) to 77 s (8 steps) on 16 vCPUs (AMD EPYC), summing to 6.9 min.", "r²SCAN DFPT Γ-point phonons with their ground state, 3 runs (30 atoms, 3×3×3 k-mesh): 84 to 93 s each on 16 vCPUs (AMD EPYC), summing to 4.4 min.", "Together these used 3.0 vCPU-hours."]}}